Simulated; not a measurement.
{"formula": "PmSmO2Cl2", "space_group": "P4mm", "property": "Bader charges", "method": {"name": "r²SCAN, with Bader's analysis of the density", "program": "our DFT code", "known_error": "In our tests on ten compounds of lanthanides with 4f in the core, our DFT code's charge on the lanthanide was 0.03 to 0.08 e higher than VASP's, and no other element's differed by more."}, "notes": ["A Bader charge is not an oxidation state: in a salt it's usually smaller, and in an alloy it also counts how the atoms share the space.", "Our own script averages the atoms' charges, and gives any maximum of the density on a bond between two like atoms of a non-metal or metalloid to those atoms.", "The remaining notes are on the crystal's structure and ground state.", "Pm and Sm are calculated as trivalent, with their 4f electrons held in the core, so those moments and levels are left out. Their PAW files are pslibrary's, regenerated with an added f projector that was set by agreement with VASP.", "Sm's empty 4f level may really lie below the conduction band, and narrow the gap.", "The gap in r²SCAN is usually too narrow, unless a real 4f level lies inside it."], "values": {"mean_charges_e": {"Pm": 2.17, "Sm": 2.17, "O": -1.38, "Cl": -0.8}, "mean_basin_volumes_Å3": {"Pm": 16.4, "Sm": 16.0, "O": 12.4, "Cl": 25.5}}, "structure": {"cell": {"a": 4, "c": 6.759}, "sites": [["Pm", "1a", 0, 0, 0], ["Sm", "1b", 0.5, 0.5, 0.3448], ["O", "2c", 0.5, 0, 0.1745], ["Cl", "1a", 0, 0, 0.5442], ["Cl", "1b", 0.5, 0.5, 0.8011]], "relaxed_in": "r²SCAN", "starting_structure": "a calculated one from the Open Quantum Materials Database"}, "ground_state": {"method": "r²SCAN", "program": "our DFT code", "energy_above_hull_meV_per_atom": 0, "magnetic_order_without_4f_moments": "none"}, "run_times": {"this_property": ["Our DFT code, r²SCAN single point with Bader charges (6 atoms, 384 k-points): 8 s on 4 vCPUs (Intel Xeon)."]}}